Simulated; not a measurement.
{"formula": "LaMgPtAl", "space_group": "Cmc2_1", "property": "relaxed structure and formation energy", "method": {"name": "r²SCAN", "program": "dft", "known_error": "On alloys and other crystals with few anions or none in our tests, it missed measured formation enthalpies by 0.05 eV per atom and volumes by 1.5% on average. Its competing phases and elements may have used any of our builds. Put on one zero, their energies agreed within 0.13 meV per atom in nine of ten, but about one magnetic run in fifty ended in another state."}, "notes": ["A learned potential took the relaxation's first steps, and DFT finished it. No distortion of lower symmetry was looked for, except any that an order of spins or orbitals brings, so the crystal may be unstable against one.", "The values with spin–orbit coupling rest on a further run, with no atom moved. All the others leave it out.", "The hull is built from a list of measured and predicted phases of these elements, in the same method. Most of those were relaxed by a learned potential and then loosely by DFT, which in a few left the potential's cell as it was.", "In our tests the cohesive energies of 22 transition metals missed by 0.4 eV per atom on average, and a compound carries its elements' errors in proportion.", "The states at the Fermi level are averaged over about 0.1 eV.", "The formation energy is relative to double hcp La, hcp Mg, fcc Pt and fcc Al.", "Our list of phases has no other structure of this formula, so none was compared."], "values": {"formation_energy_eV_per_atom": -0.872, "energy_above_hull_meV_per_atom": 14, "cohesive_energy_eV_per_atom": 4.6, "band_gap_eV": 0.0, "states_at_fermi_level_per_eV_per_atom": 0.4, "unenhanced_sommerfeld_coefficient_mJ_per_K2_per_mol_of_atoms": 0.95, "density_g_per_cm3": 7.31, "volume_Å3_per_atom": 21.88, "magnetic_order": "none", "formation_energy_with_spin_orbit_eV_per_atom": -0.864, "band_gap_with_spin_orbit_eV": 0.0, "states_at_fermi_level_with_spin_orbit_per_eV_per_atom": 0.41, "dimensions_of_bonding": 3, "is_polar": true, "nearest_neighbours_Å": {"Pt–Al": 2.65, "Mg–Pt": 2.67, "La–Pt": 2.9}, "neighbours": {"La": "3 Pt (1 at 2.90 and 2 at 3.19 Å), 5 Mg (1 at 3.25, 2 at 3.43 and 2 at 3.44 Å), 5 Al (1 at 3.27, 2 at 3.31 and 2 at 3.57 Å) and 2 La at 4.01 Å", "Mg": "3 Pt (1 at 2.67 and 2 at 2.75 Å), 4 Al (1 at 2.95, 2 at 3.05 and 1 at 3.38 Å) and 5 La (1 at 3.25, 2 at 3.43 and 2 at 3.44 Å)", "Pt": "3 Al (1 at 2.65 and 2 at 2.73 Å), 3 Mg (1 at 2.67 and 2 at 2.75 Å) and 3 La (1 at 2.90 and 2 at 3.19 Å)", "Al": "3 Pt (1 at 2.65 and 2 at 2.73 Å), 4 Mg (1 at 2.95, 2 at 3.05 and 1 at 3.38 Å) and 5 La (1 at 3.27, 2 at 3.31 and 2 at 3.57 Å)"}, "lowest_mixture_of_other_formulas": [{"formula": "LaPtAl2", "space_group": "Cmcm", "share_of_atoms": 0.5, "formation_energy_eV_per_atom": -1.019, "structure_is_by_analogy": true}, {"formula": "LaMg2Pt", "space_group": "Cmcm", "share_of_atoms": 0.5, "formation_energy_eV_per_atom": -0.753, "structure_is_by_analogy": true}], "energy_above_that_mixture_meV_per_atom": 14}, "structure": {"cell": {"a": 4.441, "b": 10.36, "c": 7.611}, "sites": [["La", "4a", 0, 0.0614, 0], ["Mg", "4a", 0, 0.3455, 0.1814], ["Pt", "4a", 0, 0.218, 0.4865], ["Al", "4a", 0, 0.3386, 0.7934]], "relaxed_in": "r²SCAN", "before_relaxation": {"source": "a calculated one from the Open Quantum Materials Database", "space_group": "Cmc2_1", "cell": {"a": 4.432, "b": 10.374, "c": 7.665}, "sites": [["La", "4a", 0, 0.0624, 0], ["Mg", "4a", 0, 0.3485, 0.1828], ["Pt", "4a", 0, 0.2191, 0.4873], ["Al", "4a", 0, 0.3409, 0.7942]]}}, "notes_on_the_results": {"notes": ["No lower state came from starting with parallel or opposed spins."]}, "run_times": {"relaxation_and_ground_state": ["The learned potential PET-MAD, first guess at the structure, which DFT may not use (8 atoms): 13 s on 4 vCPUs (AMD EPYC).", "r²SCAN single point, 7 runs (8 atoms): from 13 s (240 k-points, light settings) to 37 s (240 k-points, spin-polarised, light settings) on 4 vCPUs (AMD EPYC), summing to 2.8 min.", "r²SCAN single point, 5 runs (spin-polarised, light settings): from 11 s (8 atoms, 240 k-points) to 27 s (16 atoms, 128 k-points) on 16 vCPUs (AMD EPYC), summing to 92 s.", "r²SCAN relaxation, 2 runs (8 atoms): 14 s (240 k-points, 5 steps) and 16 s (540 k-points, 4 steps) on 16 vCPUs (AMD EPYC).", "r²SCAN single point with band energies (8 atoms, 300 k-points, bands at 244 k-points): 12 s on 16 vCPUs (AMD EPYC).", "r²SCAN single point with density of states (8 atoms, 108 k-points, 864-point k-mesh for the density of states): 30 s on 4 vCPUs (AMD EPYC).", "r²SCAN+SOC single point with density of states (8 atoms, 108 k-points, 864-point k-mesh for the density of states): 32 s on 16 vCPUs (AMD EPYC).", "Together these used 58 vCPU-minutes."]}}